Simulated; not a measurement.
{"formula": "Sr2FeF6", "space_group": "P2_1/c", "property": "lattice thermal conductivity", "of": {"temperature_K": 300}, "method": {"name": "the phonons' Boltzmann equation with three-phonon, four-phonon and isotope scattering but none by spins, and wave-like tunnelling between branches, on forces from r²SCAN+U", "program": "The DFT code, phono3py 4.13 and FourPhonon 1.3, with our own scripts for the force constants", "known_error": "In our test of r²SCAN near 300 K on 7 crystals with such strongly damped phonons, it was typically a factor of 1.4 from the measured value, and mostly too low. None of those was a metal or a magnet, or held hydrogen."}, "notes": ["The crystal is taken as perfectly ordered, and any mixing of its elements on one kind of site, as in a solid solution, would usually lower the conductivity, and greatly if their masses differ widely.", "The conductivity is a mean over directions, for the perfect lattice as it is at 0 K, whether or not that survives to this temperature.", "The force constants were fitted to the forces in 78 randomly displaced supercells, with Born charges found by perturbation theory with PBEsol+U, on the crystal as relaxed in that, with a U of 3.5 eV on Fe.", "The forces are those of the ferromagnetic state that was calculated, at 0 K. Heat that the spins carry is left out, and so is their scattering of phonons. That scattering would lower the lattice's part, above all where the spins are disordered. In our test at 300 K, MnF₂, MnO and MnTe, and NiO and Fe₂O₃ with a U, came out at 0.7 to 1.4 times their measured conductivities, but Cr₂O₃ at 3.4 times.", "The strongest bonds set the cubic forces' share, which says little of a loosely held atom.", "The carriers' medians are weighted by the heat that each mode carries, and that of the free path needn't be the product of the other two. These medians follow whichever modes still carry the heat, so more scattering can raise them.", "Branches are counted from the lowest at each wavevector.", "The phonons' mesh has 405 wavevectors, and a listed mode's share of the heat is that of all its equivalent wavevectors together. The modes nearest Γ also stand for the longer waves that the mesh misses, so their shares, and those of the lowest frequencies, depend on the mesh.", "Tunnelling between branches is in the conductivity, and is left out of the shares of the heat and of the medians.", "An element's sites are numbered in the order in which the structure lists them.", "The heat capacity and the diffusivity too are the vibrations' alone.", "Wavevectors q are in the reciprocal axes of the conventional cell.", "The remaining notes are on the crystal's structure and ground state.", "In our tests on five chlorides and bromides, the gap in r²SCAN with a U was up to 1.5 eV too narrow. We have tested no fluoride, whose gap may be several eV too narrow.", "r²SCAN+U can choose the wrong magnetic order, or give one to a crystal that really has none."], "caution": "Some of these results are doubtful; see the notes after them.", "structure": {"cell": {"a": 5.436, "b": 6.588, "c": 9.025, "beta": 123.25}, "sites": [["Sr", "4e", 0.2843, 0.1063, 0.7405], ["Fe", "2a", 0, 0, 0], ["F", "4e", 0.1201, 0.0453, 0.2475], ["F", "4e", 0.2008, 0.7077, 0.0641], ["F", "4e", 0.3727, 0.1516, 0.0519]], "relaxed_in": "r²SCAN+U (U = 2.5 eV on Fe)", "starting_structure": "a calculated one from the Alexandria database"}, "values": {"conductivity_W_per_m_K": 1.6, "conductivity_by_axis_W_per_m_K": {"a": 1.3, "b": 1.9, "c": 1.6}, "isotopically_pure_conductivity_W_per_m_K": 1.6, "conductivity_in_100_nm_grains_W_per_m_K": 1.4, "conductivity_by_axis_within_one_100_nm_grain_W_per_m_K": {"a": 1.2, "b": 1.6, "c": 1.4}, "frequency_below_which_heat_is_carried_in_100_nm_grains_cm-1": {"50%": 51, "90%": 182}, "percent_of_heat_by_the_lowest_three_branches_in_100_nm_grains": 66, "lattice_thermal_diffusivity_mm2_per_s": 0.65, "isochoric_heat_capacity_MJ_per_m3_K": 2.46, "heat_carriers": {"median_free_path_nm": 11, "median_speed_km_per_s": 2.1, "median_lifetime_ps": 4.5, "percent_of_heat_capacity_that_carries_half_the_heat": 0.81}, "frequency_below_which_heat_is_carried_cm-1": {"50%": 44, "90%": 151}, "percent_of_heat_by_frequency_cm-1": {"0 to 50": 57, "50 to 100": 28, "100 to 150": 6, "150 to 200": 3, "200 to 250": 1, "250 to 300": 2, "over 300": 5}, "percent_of_heat_by_branch": {"1": 27, "2": 21, "3": 25, "4": 4, "5": 4, "6": 2, "7 to 54": 18}, "modes_that_carry_the_most_heat": [{"branch": 3, "at": "q = (0, 1/9, 0)", "equivalent_wavevectors": 2, "frequency_cm-1": 27, "speed_km_per_s": 4.7, "lifetime_ps": 32, "percent_of_heat": 5.6}, {"branch": 1, "at": "q = (1/9, 0, 0)", "equivalent_wavevectors": 2, "frequency_cm-1": 16, "speed_km_per_s": 2.1, "lifetime_ps": 48, "percent_of_heat": 2.6}, {"branch": 3, "at": "q = (1/9, 1/9, −1/5)", "equivalent_wavevectors": 4, "frequency_cm-1": 42, "speed_km_per_s": 4.2, "lifetime_ps": 7.4, "percent_of_heat": 2.5}, {"branch": 1, "at": "q = (0, 1/9, 0)", "equivalent_wavevectors": 2, "frequency_cm-1": 14, "speed_km_per_s": 2.6, "lifetime_ps": 34, "percent_of_heat": 1.8}, {"branch": 3, "at": "q = (1/9, 0, −1/5)", "equivalent_wavevectors": 2, "frequency_cm-1": 29, "speed_km_per_s": 3.5, "lifetime_ps": 12, "percent_of_heat": 1.7}, {"branch": 1, "at": "q = (1/9, 0, −1/5)", "equivalent_wavevectors": 2, "frequency_cm-1": 16, "speed_km_per_s": 2.0, "lifetime_ps": 34, "percent_of_heat": 1.7}, {"branch": 3, "at": "q = (1/9, 1/9, 0)", "equivalent_wavevectors": 4, "frequency_cm-1": 44, "speed_km_per_s": 4.3, "lifetime_ps": 4.6, "percent_of_heat": 1.7}, {"branch": 3, "at": "q = (0, 1/9, 1/5)", "equivalent_wavevectors": 4, "frequency_cm-1": 48, "speed_km_per_s": 4.3, "lifetime_ps": 4.5, "percent_of_heat": 1.7}], "heat_capacity_weighted_anharmonic_linewidth_percent_of_frequency": 5.0, "cubic_forces_at_classical_thermal_displacements_percent_of_harmonic": 25, "four_phonon_percent_of_heat_carrying_phonons_scattering": 8, "tunnelling_percent_of_conductivity": 23}, "ground_state": {"method": "r²SCAN+U", "program": "dft", "energy_above_hull_meV_per_atom": 66, "magnetic_order": "ferromagnetic", "kind_of_order_is_decided_in_this_method": false}, "notes_on_the_results": {"notes": ["The conductivity would be 7% higher without four-phonon scattering, and unchanged in the relaxation-time approximation.", "Our own correction for the longest sound waves, which phono3py's mesh samples poorly, gives 10% of the conductivity.", "The grains' walls are taken to scatter every phonon. The conductivity in grains includes 0.38 W/(m K) of tunnelling, which was calculated again with the walls' scattering added to the modes' widths. The values by axis within one grain include tunnelling.", "Tunnelling isn't calculated again for the mean values without four-phonon scattering and with one isotope of each element, but is held at 0.38 W/(m K).", "By the fitted force constants, the lowest optical mode at Γ is 86 cm⁻¹, with 68% of its kinetic energy on Sr, 17% on Fe and 15% on F; and the lowest mode of the waves that double the cell, at q = (1/2, 0, 0), is 39 cm⁻¹, with 56% of its kinetic energy on Sr, 25% on F (16% on F1) and 19% on Fe. Under 40 cm⁻¹ the fit can be off by tens of cm⁻¹, and can hide a weak instability. A mode can be low because its atoms are heavy, so these shares needn't show which atom is held most loosely.", "At 300 K its phonons are strongly damped. Heat then also shifts their frequencies, which is left out, and can change the value by a third or more.", "A separate calculation of its harmonic spectrum, by frozen waves, found no imaginary mode at its own wavevectors.", "The remaining notes are on the crystal's structure and ground state.", "The magnetic order is undecided, since the lowest states are too close to rank with confidence."]}, "run_times": {"this_property": ["Drawing of randomly displaced supercells: 2 s on 4 vCPUs (AMD EPYC).", "r²SCAN+U single point, 82 runs (spin-polarised): from 16 s (54 atoms, 2×2×2 k-mesh) to 2.8 min (90 atoms, 4 k-points) on 16 vCPUs, summing to 84 min.", "PBEsol+U single point, 4 runs (18 atoms, spin-polarised): from 14 s (24 k-points, light settings) to 20 s (36 k-points) on 4 vCPUs (Intel Xeon), summing to 72 s.", "PBEsol+U single point (18 atoms, 144 k-points, spin-polarised): 22 s on 16 vCPUs (Intel Xeon).", "PBEsol+U search for the lowest filling of the orbitals, 2 runs (18 atoms, 12 k-points, spin-polarised, light settings): 19 to 34 s each on 4 vCPUs (Intel Xeon).", "PBEsol+U relaxation (18 atoms, 36 k-points, spin-polarised, 6 steps): 19 s on 16 vCPUs (Intel Xeon).", "PBEsol+U single point with band energies, 2 runs (18 atoms, 144 k-points, spin-polarised): 25 s (bands at 46 k-points) and 38 s (bands at 89 k-points) on 16 vCPUs (Intel Xeon).", "PBEsol+U DFPT permittivity and Born charges with their ground state (18 atoms, 36 k-points, further k-points of its own for the field's response, spin-polarised): 59 s on 16 vCPUs (Intel Xeon).", "phono3py and FourPhonon, phonon Boltzmann transport with three-phonon scattering and randomly sampled four-phonon processes, after a fit of force constants to given forces (18 atoms, 405 three-phonon q-points): 5.7 min on 16 vCPUs (Intel Xeon).", "Together these used 25 vCPU-hours."]}}